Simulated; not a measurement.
{"formula": "Sr2Rh3IrSn4", "space_group": "P-4m2", "property": "orbital make-up of the electronic states", "method": {"name": "r²SCAN, with Löwdin's projections of the states", "program": "our DFT code", "known_error": "In our tests on 61 crystals, our DFT code and VASP agreed within 0.05 eV on a centre and 1 point on a share nine times in ten, but another choice of orbitals often changes a share by 10 to 60% of itself, and typically moves a centre by 0.1 eV, or by 0.3 for an early metal's d and 0.7 for a metal's p."}, "notes": ["Our DFT code projects the states on free atoms' orbitals, made orthogonal by Löwdin's method, and our own script averages over energy, so counts and shares are approximate.", "A shell's centre is the mean energy of the middle 80% of its filled states, over all its element's atoms, and its marks are the means around their 10% and 90% points. Its count includes its share of the bonds, so a formally empty shell has one too.", "Energies are from the Fermi level, and states are counted down to −12 eV, or −17 for Sn 5s and Sn 5p. A shell may have gaps between its marks, so its centre is a mean and needn't be a level. Weight in a distant band can pull a mark far out, and the centre too.", "Densities of states are of both spins, and are converged to about 5%, except beside narrow peaks and in dips. Those at the Fermi level are averaged over about 0.1 eV, so beside a steep edge they take in its tail.", "The rest of the states lies in shells that aren't named, such as most elements' outer s, or in no orbital, as between the atoms. Most metals' empty p shells aren't projected on, so their neighbours' counts and shares take in part of that weight.", "The empty d shell of Sr is projected on for the shares, and not for the counts.", "The d shell of Sr is wide enough to take in part of the neighbours' states, so its weight at the Fermi level can be too high.", "These states are calculated without spin–orbit coupling, which would split Ir 5d and Sn 5p."], "values": {"filled_shells": {"Rh 4d": {"electrons_per_atom": 8.6, "centre_eV": -2.36, "lower_mark_eV": -4.0, "upper_mark_eV": -1.2}, "Ir 5d": {"electrons_per_atom": 8.3, "centre_eV": -2.58, "lower_mark_eV": -4.3, "upper_mark_eV": -1.3}, "Sn 5s": {"electrons_per_atom": 1.4, "centre_eV": -7.87, "lower_mark_eV": -9.4, "upper_mark_eV": -3.3}, "Sn 5p": {"electrons_per_atom": 2.8, "centre_eV": -3.17, "lower_mark_eV": -5.5, "upper_mark_eV": -0.7}}, "states_at_the_fermi_level_per_eV_per_atom": 0.48, "mean_states_per_eV_per_atom_in_ranges_from_the_fermi_level": {"−1.5 to 0 eV": 0.56, "−0.3 to 0 eV": 0.49, "0 to 0.3 eV": 0.55, "0 to 1.5 eV": 0.5}, "shares_at_the_fermi_level_percent": {"Sn 5p": 35, "Rh 4d": 32, "Sr 4d": 16, "Ir 5d": 7, "Sn 5s": 4, "the rest": 7}, "states_at_the_fermi_level_per_eV_per_atom_of_its_element": {"Sr 4d": 0.38, "Rh 4d": 0.51, "Ir 5d": 0.34, "Sn 5s": 0.043, "Sn 5p": 0.42}}, "structure": {"cell": {"a": 4.52, "c": 10.843}, "sites": [["Sr", "2g", 0, 0.5, 0.2437], ["Rh", "1a", 0, 0, 0], ["Rh", "2g", 0, 0.5, 0.6295], ["Ir", "1b", 0.5, 0.5, 0], ["Sn", "1c", 0.5, 0.5, 0.5], ["Sn", "1d", 0, 0, 0.5], ["Sn", "2g", 0, 0.5, 0.8737]], "relaxed_in": "r²SCAN", "starting_structure": "a calculated one from the Alexandria database"}, "ground_state": {"method": "r²SCAN", "program": "our DFT code", "energy_above_hull_meV_per_atom": 12, "magnetic_order": "none"}, "notes_on_the_results": {"notes": ["Within 1.5 eV of the Fermi level the density of states, per eV and atom and averaged over about 0.1 eV, is highest (1.26) at the lower end of that range. Within 1.5 eV of the Fermi level it is lowest (0.37) at the upper end of that range."]}, "run_times": {"this_property": ["Our DFT code, r²SCAN single point with density of states, 2 runs (10 atoms, 256 k-points, 1,350-point k-mesh for the density of states): 39 to 43 s each on 16 vCPUs (AMD EPYC).", "Of these, the runs added for the analysis of the shells (methods run: r²SCAN) used 10 vCPU-minutes.", "Of these, the runs added for the analysis of the Fermi level (methods run: r²SCAN) used 11 vCPU-minutes.", "A calculation may also rest on runs that weren't added for it."]}}